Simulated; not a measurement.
{"formula": "CdInPSe", "space_group": "R3m", "property": "point defect", "of": {"defect": "Dy on Cd's site"}, "method": {"name": "r²SCAN+rVV10 supercell at one k-point, searched from several starting structures in PBEsol, corrected for its size, and set against HSE06's band edges, with the 4f electrons of Dy held in the core, as many as Dy³⁺ has", "program": "VASP 6.6.1, with our DFT code for the band edges and the permittivity, and pydefect 0.10.1 for the correction", "known_error": "This sort of defect wasn't checked systematically, but donors' levels deeper than 0.1 eV were 0.4 eV from measured ones on average, and anion vacancies' 0.6 eV; any level at which the 4f shell of Dy gains or loses an electron is missing, and so is any charge that needs one; formation energies were 0.5 eV off for Schottky and Frenkel pairs, nearly all in halides, and a like calculation of neutral oxygen vacancies was 0.8 eV off."}, "notes": ["Charges from +1 to −1 were calculated, in a supercell of 48 atoms whose images lie 11.2 Å apart. There, at one mean-value k-point, away from Γ, VASP relaxed eleven defect structures with PBEsol, and then, with r²SCAN+rVV10, the best at each charge that the defect held. A relaxation stops, often at its first step in the second functional, once it is predicted to gain under 4 meV more in the first or 8 meV in the second, and that gain is counted. One that runs out of steps may have up to 50 meV left. The size correction (after Kumagai and Oba) uses a static permittivity of 11.3 to 11.4 by axis.", "Only the nearest neighbours are listed, so longer bonds may be left out."], "caution": "Some of these results are doubtful; see the notes after them.", "structure": {"cell": {"a": 4.211, "c": 20.953}, "sites": [["Cd", "3a", 0, 0, 0], ["In", "3a", 0, 0, 0.4903], ["P", "3a", 0, 0, 0.1207], ["Se", "3a", 0, 0, 0.6165]], "relaxed_in": "r²SCAN+rVV10", "starting_structure": "a calculated one, made by putting other elements into a structure from the Materials Project or the Crystallography Open Database and relaxing it with the learned potential PET-OMat"}, "values": {"host_band_gap_eV": 1.36, "stable_charges": [1, 0], "transition_levels": [{"charges": "+1/0", "above_valence_band_eV": 1.35, "below_conduction_band_eV": 0.01, "kind": "shallow donor"}], "formation_energy_with_fermi_level_at_valence_band_top_eV": {"+1": 0.21, "0": 1.56}, "formation_energy_with_fermi_level_in_mid_gap_eV": 0.89, "growth_for_these_energies": {"favours_the_defect": "most", "chemical_potentials_from_elements_at_0_K_eV": {"Dy": -3.32, "Cd": 0.0}, "in_equilibrium_with": ["the phases into which the crystal would decompose, in its place", "elemental Cd", "solid CdSe from the Materials Project", "solid Dy₂Se₃ from the Materials Project"]}}, "ground_state": {"method": "r²SCAN+rVV10", "program": "our DFT code", "energy_above_hull_meV_per_atom": 18, "magnetic_order": "none"}, "notes_on_the_results": {"notes": ["Aligned by the mean electrostatic potential, HSE06's valence-band top lies 0.24 eV below r²SCAN+rVV10's, and its conduction-band bottom 0.17 eV above r²SCAN+rVV10's, whose gap is 0.96 eV with the supercell's settings. Unless it is said below, a deep level stays put while those edges move, so its depth changes by that edge's shift.", "The level (+1/0) is shallow: no deeper state of its electron was found by a search that began in PBEsol, and a hydrogen-like model with a calculated band mass of 0.098 free-electron masses binds it by roughly 0.01 eV.", "At a charge of +1, it has 1 P at 2.70 Å and 3 Se at 2.71 Å, where Cd had 1 P at 2.53 Å and 3 Se at 2.65 Å.", "These energies put the crystal 18 meV per atom above its competing phases of other formulas, which is within the functional's error, so it is taken as level with them, which narrows the chemical potentials' range or fixes them.", "The 4f electrons of Dy are held in the core, so any band edge, level or trapping that they would bring is left out. At a charge of −1 the extra electrons spread widely from each of the search's usual starting structures that settled in PBEsol, whose conduction band lies too low. So four distorted starting structures were relaxed again at a k-point where that band lies 0.36 eV higher. The lowest structure that kept those electrons localised was relaxed in r²SCAN+rVV10 at the usual k-point, but gave no such state there. A DX centre isn't ruled out.", "With the Fermi level at the valence-band top, the formation energy is 5.23 eV at a charge of −1. By these runs that charge is never stable, and in a larger cell the defect may not keep it.", "The remaining notes are on the crystal's structure and ground state.", "At its size, the gap in r²SCAN+rVV10 is typically 20 to 40% too narrow, by our tests, and can be under half the real one."]}, "run_times": {"this_property": ["Our DFT code, r²SCAN single point, 2 runs (4 atoms): 6 s (108 k-points) and 8 s (392 k-points) on 4 vCPUs (AMD EPYC).", "Our DFT code, r²SCAN single point with band energies, 5 runs (4 atoms): from 7 s (242 k-points, bands at 12 k-points) to 17 s (242 k-points, bands at 150 k-points) on 4 vCPUs (AMD EPYC), summing to 50 s.", "Our DFT code, HSE06 single point with band energies (4 atoms, 196 k-points, bands at 1 k-point): 36 s on 16 vCPUs (AMD EPYC).", "Our DFT code, r²SCAN DFPT Γ-point phonons, permittivity and Born charges with their ground state (4 atoms, 242 k-points, 1,323-point k-mesh for the density and further k-points of its own for the field's response): 41 s on 16 vCPUs (AMD EPYC).", "pydefect, finite-size charge corrections, 11 runs: 2 to 3 s each on 4 vCPUs (AMD EPYC), summing to 30 s.", "Its runs, timed or not, include those on the perfect crystal, and any on an element, but not those behind its hull of competing phases."]}}